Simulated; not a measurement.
{"series": "O K edges: oxygen vacancies in amorphous Ga–Zn oxide (Ga:Zn = 1:5)", "what_changes": "the site", "about": "These values are gathered from the members' own records, and the series may have further members that aren't given here. A pair of members is compared in the methods that have both. The methods disagree on it if two put it in opposite orders, each by more than any stated margin, and it's otherwise too close to tell if one is within that margin. Signs are counted likewise. A percentage is null where the mean size is within the margin. Agreement between methods doesn't show that they're right.", "quantities": [{"quantity": "the edge of the most changed O within 4 Å at charge +2, in eV", "methods_and_checks": ["Plane-wave PAW DFT in VASP 6.6.1, with the potentials In_d, Ga_d_GW, Zn, O and H, at 450 eV, in a periodic amorphous cell of about 72 metal atoms, made self-consistent at the one k-point (¼, ¼, ¼). Each run begins with a rough one in PBEsol, which in a charged cell gives a BRMIX warning, as it starts from neutral atoms. Every run is a single point at a structure that r²SCAN relaxed in our DFT code, in a cell that a learned potential had quenched. A defect's structure is a minimum from a search about one site. It needn't be the lowest there, nor its charge the stable one. The cell has one defect for about 100 O, and a uniform background cancels any charge. Its O are matched to the perfect film's by the least movement, which also names any vacant site, and a distance from the defect is from the nearest of that site and its H. The O K edge is the absorption of X-rays by one O's 1s electron, in the dipole approximation, as the mean of three polarisations. The cell is made self-consistent, without spin, with a whole 1s electron or half of one taken from that O and from the cell, in the meta-GGA r²SCAN or LAK. With that density held, the empty levels are found at four special k-points. A line's energy is its level, plus the cost in total energy of the whole hole in the same functional, plus one constant for each method, which puts crystalline ZnO's highest peak at 537.6 eV, the median of seven published spectra, which span 1.1 eV. Lines are Gaussians, 1 eV wide at half height, and there are no vibrations or excitations of a second electron. Everything is for 528 to 548 eV. The edge is where the cross-section first reaches 0.25 Mb, the mean energy is weighted by it, and a peak is a maximum that stands out by 3% of the highest. An initial-state shift is the depth of r²SCAN's 1s level with no hole, less the mean in the perfect cell. For that, the levels of the half of the atoms that lie furthest from the defect are aligned with the perfect cell's. The O is the hydroxyl's, or at a vacancy the one within 4 Å whose level the vacancy changes most, up or down. It's compared with the O at the same site of the perfect film. A film's spectrum would be the mean over all its O. The initial-state shifts aren't corrected for the charged defect's periodic images or background. In, Ga and Zn count as bonded to O within 2.65, 2.35 and 2.5 Å, and to H within 2.45, 2.2 and 2.25, and H to O within 1.3. At three sites in r²SCAN with a whole hole, a 3×3×3 mesh in place of the four k-points changed the cross-section by 1% on average, and moved the edge and peaks by at most 0.1 eV, though a faint peak can come or go. No larger cell was tried, and no second code has repeated a spectrum. Six measured peaks of crystalline β-Ga₂O₃, In₂O₃ and Mg(OH)₂ were compared with our nearest ones. On the scale that we had fixed beforehand, from the highest peaks of ZnO and MgO, r²SCAN's with a whole hole were 1.0 eV off on average, or 30% of the peaks' spacing, which misses our bar of 15%. That matched different peaks of MgO, so after seeing the spectra we set the scale here on ZnO alone. On it the miss is 0.5 eV (15%) with a whole hole in either functional, which is no fresh test. Half a hole does as well on the oxides, but gives no separate first peak in the hydroxide. The heights weren't checked, and we found no measured spectrum of a film like these or of a defect."], "members": [{"member": "cell 1, site 107, O 128 (Zn4)", "r²SCAN, whole hole": 531.57, "LAK, whole hole": 531.43}, {"member": "cell 1, site 130, O 87 (GaZn2)", "note": "Its form leaves a lasting rearrangement of the film.", "r²SCAN, whole hole": 532.05, "r²SCAN, half a hole": 531.84, "LAK, whole hole": 531.92}, {"member": "cell 1, site 76, O 87 (GaZn3)", "note": "Its form leaves a lasting rearrangement of the film.", "r²SCAN, whole hole": 532.03, "r²SCAN, half a hole": 531.73, "LAK, whole hole": 531.9}, {"member": "cell 1, site 86, O 102 (Zn4)", "note": "Its form lies over another that a wider search found at its site.", "r²SCAN, whole hole": 532.67, "r²SCAN, half a hole": 532.5, "LAK, whole hole": 532.49}, {"member": "cell 1, site 86, from a later search, O 83 (Zn4)", "note": "Its form leaves a lasting rearrangement of the film.", "r²SCAN, whole hole": 531.57, "r²SCAN, half a hole": 531.29, "LAK, whole hole": 531.33}, {"member": "cell 2, site 108, O 117 (Zn3)", "r²SCAN, whole hole": 531.14, "r²SCAN, half a hole": 531.09, "LAK, whole hole": 530.82}, {"member": "cell 2, site 142, O 143 (GaZn3)", "note": "Its form lies over another that a wider search found at its site.", "r²SCAN, whole hole": 532.4, "r²SCAN, half a hole": 532.21, "LAK, whole hole": 532.28}, {"member": "cell 2, site 72, O 100 (GaZn2)", "r²SCAN, whole hole": 530.92, "r²SCAN, half a hole": 531.04, "LAK, whole hole": 530.74}, {"member": "cell 2, site 83, O 73 (GaZn3)", "note": "Its form leaves a lasting rearrangement of the film."}, {"member": "cell 3, site 119, O 94 (Zn3)", "r²SCAN, half a hole": 531.26, "LAK, whole hole": 531.0}, {"note": "Its form lies over another that a wider search found at its site."}, {"member": "cell 3, site 84, O 91 (GaZn3)", "note": "Its form leaves a lasting rearrangement of the film.", "r²SCAN, whole hole": 532.4, "r²SCAN, half a hole": 532.31, "LAK, whole hole": 532.21}, {"note": "Its form lies over another that a wider search found at its site."}, {"member": "cell 4, site 130, O 131 (GaZn2)", "r²SCAN, whole hole": 531.45, "r²SCAN, half a hole": 531.5, "LAK, whole hole": 531.26}, {"r²SCAN, whole hole": 532.16, "LAK, whole hole": 532.06}, {"member": "cell 4, site 143, O 99 (Zn4)", "r²SCAN, half a hole": 531.88, "LAK, whole hole": 531.74}, {"member": "cell 4, site 96, O 78 (Ga2Zn)", "r²SCAN, half a hole": 531.87, "LAK, whole hole": 531.87}, {"note": "Its form leaves a lasting rearrangement of the film.", "r²SCAN, whole hole": 532.12}, {"member": "cell 5, site 117, O 109 (GaZn3)", "note": "Its form leaves a lasting rearrangement of the film.", "r²SCAN, whole hole": 532.05, "r²SCAN, half a hole": 532.08}, {"member": "cell 5, site 128, O 97 (GaZn3)", "note": "Its form leaves a lasting rearrangement of the film.", "r²SCAN, whole hole": 532.3}, {"member": "cell 5, site 81, O 100 (GaZn3)", "note": "Its form leaves a lasting rearrangement of the film.", "r²SCAN, whole hole": 532.2, "r²SCAN, half a hole": 532.06, "LAK, whole hole": 532.01}, {"member": "cell 6, site 100, O 99 (GaZn2)", "note": "Its form leaves a lasting rearrangement of the film.", "r²SCAN, whole hole": 531.66, "r²SCAN, half a hole": 531.43, "LAK, whole hole": 531.51}, {"r²SCAN, whole hole": 532.1, "LAK, whole hole": 531.92}, {"member": "cell 6, site 72, O 148 (GaZn3)", "r²SCAN, half a hole": 532.04, "LAK, whole hole": 532.06}, {"member": "cell 6, site 91, O 89 (Zn3)", "r²SCAN, whole hole": 531.74, "r²SCAN, half a hole": 531.59, "LAK, whole hole": 531.52}, {"note": "Its form leaves a lasting rearrangement of the film.", "r²SCAN, whole hole": 532.16, "r²SCAN, half a hole": 532.0, "LAK, whole hole": 532.0}, {"r²SCAN, whole hole": 531.77, "r²SCAN, half a hole": 531.57, "LAK, whole hole": 531.56}, {"member": "cell 7, site 131, O 82 (GaZn3)", "note": "Its form leaves a lasting rearrangement of the film.", "r²SCAN, whole hole": 531.13, "r²SCAN, half a hole": 531.27, "LAK, whole hole": 530.91}, {"member": "cell 7, site 147, O 147 (GaZn3)", "r²SCAN, whole hole": 531.81, "r²SCAN, half a hole": 531.64, "LAK, whole hole": 531.65}]}, {"quantity": "the mean energy of the most changed O within 4 Å at charge +2, in eV", "methods_and_checks": ["Plane-wave PAW DFT in VASP 6.6.1, with the potentials In_d, Ga_d_GW, Zn, O and H, at 450 eV, in a periodic amorphous cell of about 72 metal atoms, made self-consistent at the one k-point (¼, ¼, ¼). Each run begins with a rough one in PBEsol, which in a charged cell gives a BRMIX warning, as it starts from neutral atoms. Every run is a single point at a structure that r²SCAN relaxed in our DFT code, in a cell that a learned potential had quenched. A defect's structure is a minimum from a search about one site. It needn't be the lowest there, nor its charge the stable one. The cell has one defect for about 100 O, and a uniform background cancels any charge. Its O are matched to the perfect film's by the least movement, which also names any vacant site, and a distance from the defect is from the nearest of that site and its H. The O K edge is the absorption of X-rays by one O's 1s electron, in the dipole approximation, as the mean of three polarisations. The cell is made self-consistent, without spin, with a whole 1s electron or half of one taken from that O and from the cell, in the meta-GGA r²SCAN or LAK. With that density held, the empty levels are found at four special k-points. A line's energy is its level, plus the cost in total energy of the whole hole in the same functional, plus one constant for each method, which puts crystalline ZnO's highest peak at 537.6 eV, the median of seven published spectra, which span 1.1 eV. Lines are Gaussians, 1 eV wide at half height, and there are no vibrations or excitations of a second electron. Everything is for 528 to 548 eV. The edge is where the cross-section first reaches 0.25 Mb, the mean energy is weighted by it, and a peak is a maximum that stands out by 3% of the highest. An initial-state shift is the depth of r²SCAN's 1s level with no hole, less the mean in the perfect cell. For that, the levels of the half of the atoms that lie furthest from the defect are aligned with the perfect cell's. The O is the hydroxyl's, or at a vacancy the one within 4 Å whose level the vacancy changes most, up or down. It's compared with the O at the same site of the perfect film. A film's spectrum would be the mean over all its O. The initial-state shifts aren't corrected for the charged defect's periodic images or background. In, Ga and Zn count as bonded to O within 2.65, 2.35 and 2.5 Å, and to H within 2.45, 2.2 and 2.25, and H to O within 1.3. At three sites in r²SCAN with a whole hole, a 3×3×3 mesh in place of the four k-points changed the cross-section by 1% on average, and moved the edge and peaks by at most 0.1 eV, though a faint peak can come or go. No larger cell was tried, and no second code has repeated a spectrum. Six measured peaks of crystalline β-Ga₂O₃, In₂O₃ and Mg(OH)₂ were compared with our nearest ones. On the scale that we had fixed beforehand, from the highest peaks of ZnO and MgO, r²SCAN's with a whole hole were 1.0 eV off on average, or 30% of the peaks' spacing, which misses our bar of 15%. That matched different peaks of MgO, so after seeing the spectra we set the scale here on ZnO alone. On it the miss is 0.5 eV (15%) with a whole hole in either functional, which is no fresh test. Half a hole does as well on the oxides, but gives no separate first peak in the hydroxide. The heights weren't checked, and we found no measured spectrum of a film like these or of a defect."], "members": [{"member": "cell 1, site 107, O 128 (Zn4)", "r²SCAN, whole hole": 538.66, "r²SCAN, half a hole": 538.79, "LAK, whole hole": 538.56}, {"member": "cell 1, site 130, O 87 (GaZn2)", "note": "Its form leaves a lasting rearrangement of the film.", "r²SCAN, half a hole": 538.92, "LAK, whole hole": 538.57}, {"member": "cell 1, site 76, O 87 (GaZn3)", "note": "Its form leaves a lasting rearrangement of the film.", "r²SCAN, whole hole": 538.66}, {"member": "cell 1, site 86, O 102 (Zn4)", "note": "Its form lies over another that a wider search found at its site.", "r²SCAN, whole hole": 538.49, "r²SCAN, half a hole": 538.68, "LAK, whole hole": 538.37}, {"member": "cell 1, site 86, from a later search, O 83 (Zn4)", "note": "Its form leaves a lasting rearrangement of the film.", "r²SCAN, whole hole": 538.35, "r²SCAN, half a hole": 538.53, "LAK, whole hole": 538.25}, {"member": "cell 2, site 108, O 117 (Zn3)", "r²SCAN, whole hole": 538.56, "r²SCAN, half a hole": 538.73, "LAK, whole hole": 538.43}, {"member": "cell 2, site 142, O 143 (GaZn3)", "note": "Its form lies over another that a wider search found at its site.", "r²SCAN, whole hole": 539.04, "r²SCAN, half a hole": 539.34, "LAK, whole hole": 538.99}, {"member": "cell 2, site 72, O 100 (GaZn2)", "r²SCAN, whole hole": 538.66, "r²SCAN, half a hole": 538.82, "LAK, whole hole": 538.57}, {"member": "cell 2, site 83, O 73 (GaZn3)", "note": "Its form leaves a lasting rearrangement of the film.", "LAK, whole hole": 538.53}, {"member": "cell 3, site 119, O 94 (Zn3)", "r²SCAN, whole hole": 538.85, "r²SCAN, half a hole": 539.0, "LAK, whole hole": 538.71}, {"note": "Its form lies over another that a wider search found at its site."}, {"member": "cell 3, site 84, O 91 (GaZn3)", "note": "Its form leaves a lasting rearrangement of the film."}, {"note": "Its form lies over another that a wider search found at its site."}, {"member": "cell 4, site 130, O 131 (GaZn2)", "r²SCAN, whole hole": 538.85, "r²SCAN, half a hole": 538.96, "LAK, whole hole": 538.76}, {"r²SCAN, whole hole": 538.57, "r²SCAN, half a hole": 538.91}, {"member": "cell 4, site 143, O 99 (Zn4)", "r²SCAN, whole hole": 538.81, "r²SCAN, half a hole": 539.07, "LAK, whole hole": 538.71}, {"member": "cell 4, site 96, O 78 (Ga2Zn)", "r²SCAN, whole hole": 538.86, "r²SCAN, half a hole": 539.26, "LAK, whole hole": 538.81}, {"note": "Its form leaves a lasting rearrangement of the film.", "r²SCAN, half a hole": 538.79, "LAK, whole hole": 538.46}, {"member": "cell 5, site 117, O 109 (GaZn3)", "note": "Its form leaves a lasting rearrangement of the film.", "r²SCAN, whole hole": 538.5, "r²SCAN, half a hole": 538.8, "LAK, whole hole": 538.46}, {"member": "cell 5, site 128, O 97 (GaZn3)", "note": "Its form leaves a lasting rearrangement of the film.", "r²SCAN, whole hole": 538.38, "LAK, whole hole": 538.3}, {"member": "cell 5, site 81, O 100 (GaZn3)", "note": "Its form leaves a lasting rearrangement of the film.", "r²SCAN, whole hole": 538.85, "r²SCAN, half a hole": 539.15, "LAK, whole hole": 538.79}, {"member": "cell 6, site 100, O 99 (GaZn2)", "note": "Its form leaves a lasting rearrangement of the film.", "r²SCAN, half a hole": 538.98, "LAK, whole hole": 538.68}, {"r²SCAN, whole hole": 538.79, "r²SCAN, half a hole": 538.99}, {"member": "cell 6, site 72, O 148 (GaZn3)", "r²SCAN, whole hole": 538.31, "LAK, whole hole": 538.26}, {"member": "cell 6, site 91, O 89 (Zn3)", "r²SCAN, whole hole": 538.77}, {"note": "Its form leaves a lasting rearrangement of the film.", "r²SCAN, whole hole": 538.9, "r²SCAN, half a hole": 539.12, "LAK, whole hole": 538.8}, {"r²SCAN, whole hole": 538.76, "r²SCAN, half a hole": 538.91, "LAK, whole hole": 538.68}, {"member": "cell 7, site 131, O 82 (GaZn3)", "note": "Its form leaves a lasting rearrangement of the film.", "r²SCAN, whole hole": 538.49, "r²SCAN, half a hole": 538.68}, {"member": "cell 7, site 147, O 147 (GaZn3)", "r²SCAN, half a hole": 538.98, "LAK, whole hole": 538.65}]}, {"quantity": "the change from the perfect film in the edge of the most changed O within 4 Å at charge +2, in eV", "methods_and_checks": ["Plane-wave PAW DFT in VASP 6.6.1, with the potentials In_d, Ga_d_GW, Zn, O and H, at 450 eV, in a periodic amorphous cell of about 72 metal atoms, made self-consistent at the one k-point (¼, ¼, ¼). Each run begins with a rough one in PBEsol, which in a charged cell gives a BRMIX warning, as it starts from neutral atoms. Every run is a single point at a structure that r²SCAN relaxed in our DFT code, in a cell that a learned potential had quenched. A defect's structure is a minimum from a search about one site. It needn't be the lowest there, nor its charge the stable one. The cell has one defect for about 100 O, and a uniform background cancels any charge. Its O are matched to the perfect film's by the least movement, which also names any vacant site, and a distance from the defect is from the nearest of that site and its H. The O K edge is the absorption of X-rays by one O's 1s electron, in the dipole approximation, as the mean of three polarisations. The cell is made self-consistent, without spin, with a whole 1s electron or half of one taken from that O and from the cell, in the meta-GGA r²SCAN or LAK. With that density held, the empty levels are found at four special k-points. A line's energy is its level, plus the cost in total energy of the whole hole in the same functional, plus one constant for each method, which puts crystalline ZnO's highest peak at 537.6 eV, the median of seven published spectra, which span 1.1 eV. Lines are Gaussians, 1 eV wide at half height, and there are no vibrations or excitations of a second electron. Everything is for 528 to 548 eV. The edge is where the cross-section first reaches 0.25 Mb, the mean energy is weighted by it, and a peak is a maximum that stands out by 3% of the highest. An initial-state shift is the depth of r²SCAN's 1s level with no hole, less the mean in the perfect cell. For that, the levels of the half of the atoms that lie furthest from the defect are aligned with the perfect cell's. The O is the hydroxyl's, or at a vacancy the one within 4 Å whose level the vacancy changes most, up or down. It's compared with the O at the same site of the perfect film. A film's spectrum would be the mean over all its O. The initial-state shifts aren't corrected for the charged defect's periodic images or background. In, Ga and Zn count as bonded to O within 2.65, 2.35 and 2.5 Å, and to H within 2.45, 2.2 and 2.25, and H to O within 1.3. At three sites in r²SCAN with a whole hole, a 3×3×3 mesh in place of the four k-points changed the cross-section by 1% on average, and moved the edge and peaks by at most 0.1 eV, though a faint peak can come or go. No larger cell was tried, and no second code has repeated a spectrum. Six measured peaks of crystalline β-Ga₂O₃, In₂O₃ and Mg(OH)₂ were compared with our nearest ones. On the scale that we had fixed beforehand, from the highest peaks of ZnO and MgO, r²SCAN's with a whole hole were 1.0 eV off on average, or 30% of the peaks' spacing, which misses our bar of 15%. That matched different peaks of MgO, so after seeing the spectra we set the scale here on ZnO alone. On it the miss is 0.5 eV (15%) with a whole hole in either functional, which is no fresh test. Half a hole does as well on the oxides, but gives no separate first peak in the hydroxide. The heights weren't checked, and we found no measured spectrum of a film like these or of a defect."], "members": [{"member": "cell 1, site 107, O 128 (Zn4)", "r²SCAN, whole hole": -0.45, "r²SCAN, half a hole": -0.57, "LAK, whole hole": -0.47}, {"member": "cell 1, site 130, O 87 (GaZn2)", "note": "Its form leaves a lasting rearrangement of the film.", "r²SCAN, half a hole": -0.32}, {"member": "cell 1, site 76, O 87 (GaZn3)", "note": "Its form leaves a lasting rearrangement of the film.", "r²SCAN, whole hole": -0.17, "r²SCAN, half a hole": -0.42, "LAK, whole hole": -0.29}, {"member": "cell 1, site 86, O 102 (Zn4)", "note": "Its form lies over another that a wider search found at its site.", "r²SCAN, whole hole": 0.19}, {"member": "cell 1, site 86, from a later search, O 83 (Zn4)", "note": "Its form leaves a lasting rearrangement of the film.", "r²SCAN, whole hole": 0.11, "r²SCAN, half a hole": 0.05, "LAK, whole hole": 0.01}, {"member": "cell 2, site 108, O 117 (Zn3)", "r²SCAN, whole hole": -0.9, "r²SCAN, half a hole": -0.75, "LAK, whole hole": -0.99}, {"member": "cell 2, site 142, O 143 (GaZn3)", "note": "Its form lies over another that a wider search found at its site.", "r²SCAN, whole hole": -0.2, "r²SCAN, half a hole": -0.4}, {"member": "cell 2, site 72, O 100 (GaZn2)", "r²SCAN, whole hole": -1.16, "r²SCAN, half a hole": -1.02, "LAK, whole hole": -1.24}, {"member": "cell 2, site 83, O 73 (GaZn3)", "note": "Its form leaves a lasting rearrangement of the film.", "r²SCAN, half a hole": -0.22, "LAK, whole hole": -0.22}, {"member": "cell 3, site 119, O 94 (Zn3)", "r²SCAN, whole hole": -0.47, "LAK, whole hole": -0.53}, {"note": "Its form lies over another that a wider search found at its site.", "LAK, whole hole": 0.2}, {"member": "cell 3, site 84, O 91 (GaZn3)", "note": "Its form leaves a lasting rearrangement of the film.", "r²SCAN, whole hole": 0.43, "r²SCAN, half a hole": 0.36, "LAK, whole hole": 0.3}, {"note": "Its form lies over another that a wider search found at its site.", "r²SCAN, whole hole": -0.2}, {"member": "cell 4, site 130, O 131 (GaZn2)", "r²SCAN, whole hole": -0.3, "r²SCAN, half a hole": -0.12, "LAK, whole hole": -0.26}, {"r²SCAN, whole hole": -0.03, "r²SCAN, half a hole": -0.01, "LAK, whole hole": -0.11}, {"member": "cell 4, site 143, O 99 (Zn4)", "r²SCAN, half a hole": -0.41, "LAK, whole hole": -0.39}, {"member": "cell 4, site 96, O 78 (Ga2Zn)", "r²SCAN, whole hole": -0.53, "r²SCAN, half a hole": -0.54, "LAK, whole hole": -0.56}, {"note": "Its form leaves a lasting rearrangement of the film.", "r²SCAN, whole hole": 0.12, "r²SCAN, half a hole": 0.01, "LAK, whole hole": 0.03}, {"member": "cell 5, site 117, O 109 (GaZn3)", "note": "Its form leaves a lasting rearrangement of the film.", "r²SCAN, whole hole": -0.56, "r²SCAN, half a hole": -0.42, "LAK, whole hole": -0.59}, {"member": "cell 5, site 128, O 97 (GaZn3)", "note": "Its form leaves a lasting rearrangement of the film.", "r²SCAN, half a hole": -0.28}, {"member": "cell 5, site 81, O 100 (GaZn3)", "note": "Its form leaves a lasting rearrangement of the film.", "r²SCAN, half a hole": -0.37, "LAK, whole hole": -0.28}, {"member": "cell 6, site 100, O 99 (GaZn2)", "note": "Its form leaves a lasting rearrangement of the film.", "r²SCAN, whole hole": -0.13, "LAK, whole hole": -0.17}, {"r²SCAN, whole hole": 0.09, "r²SCAN, half a hole": 0.0, "LAK, whole hole": 0.05}, {"member": "cell 6, site 72, O 148 (GaZn3)", "r²SCAN, half a hole": -0.45, "LAK, whole hole": -0.4}, {"member": "cell 6, site 91, O 89 (Zn3)", "LAK, whole hole": -0.28}, {"note": "Its form leaves a lasting rearrangement of the film.", "r²SCAN, whole hole": 0.08, "r²SCAN, half a hole": 0.08, "LAK, whole hole": 0.02}, {"r²SCAN, whole hole": 0.28, "r²SCAN, half a hole": 0.35, "LAK, whole hole": 0.22}, {"member": "cell 7, site 131, O 82 (GaZn3)", "note": "Its form leaves a lasting rearrangement of the film.", "r²SCAN, whole hole": -1.12, "r²SCAN, half a hole": -0.94, "LAK, whole hole": -1.3}, {"member": "cell 7, site 147, O 147 (GaZn3)", "r²SCAN, whole hole": -0.23, "LAK, whole hole": -0.36}]}, {"quantity": "the change from the perfect film in the mean energy of the most changed O within 4 Å at charge +2, in eV", "methods_and_checks": ["Plane-wave PAW DFT in VASP 6.6.1, with the potentials In_d, Ga_d_GW, Zn, O and H, at 450 eV, in a periodic amorphous cell of about 72 metal atoms, made self-consistent at the one k-point (¼, ¼, ¼). Each run begins with a rough one in PBEsol, which in a charged cell gives a BRMIX warning, as it starts from neutral atoms. Every run is a single point at a structure that r²SCAN relaxed in our DFT code, in a cell that a learned potential had quenched. A defect's structure is a minimum from a search about one site. It needn't be the lowest there, nor its charge the stable one. The cell has one defect for about 100 O, and a uniform background cancels any charge. Its O are matched to the perfect film's by the least movement, which also names any vacant site, and a distance from the defect is from the nearest of that site and its H. The O K edge is the absorption of X-rays by one O's 1s electron, in the dipole approximation, as the mean of three polarisations. The cell is made self-consistent, without spin, with a whole 1s electron or half of one taken from that O and from the cell, in the meta-GGA r²SCAN or LAK. With that density held, the empty levels are found at four special k-points. A line's energy is its level, plus the cost in total energy of the whole hole in the same functional, plus one constant for each method, which puts crystalline ZnO's highest peak at 537.6 eV, the median of seven published spectra, which span 1.1 eV. Lines are Gaussians, 1 eV wide at half height, and there are no vibrations or excitations of a second electron. Everything is for 528 to 548 eV. The edge is where the cross-section first reaches 0.25 Mb, the mean energy is weighted by it, and a peak is a maximum that stands out by 3% of the highest. An initial-state shift is the depth of r²SCAN's 1s level with no hole, less the mean in the perfect cell. For that, the levels of the half of the atoms that lie furthest from the defect are aligned with the perfect cell's. The O is the hydroxyl's, or at a vacancy the one within 4 Å whose level the vacancy changes most, up or down. It's compared with the O at the same site of the perfect film. A film's spectrum would be the mean over all its O. The initial-state shifts aren't corrected for the charged defect's periodic images or background. In, Ga and Zn count as bonded to O within 2.65, 2.35 and 2.5 Å, and to H within 2.45, 2.2 and 2.25, and H to O within 1.3. At three sites in r²SCAN with a whole hole, a 3×3×3 mesh in place of the four k-points changed the cross-section by 1% on average, and moved the edge and peaks by at most 0.1 eV, though a faint peak can come or go. No larger cell was tried, and no second code has repeated a spectrum. Six measured peaks of crystalline β-Ga₂O₃, In₂O₃ and Mg(OH)₂ were compared with our nearest ones. On the scale that we had fixed beforehand, from the highest peaks of ZnO and MgO, r²SCAN's with a whole hole were 1.0 eV off on average, or 30% of the peaks' spacing, which misses our bar of 15%. That matched different peaks of MgO, so after seeing the spectra we set the scale here on ZnO alone. On it the miss is 0.5 eV (15%) with a whole hole in either functional, which is no fresh test. Half a hole does as well on the oxides, but gives no separate first peak in the hydroxide. The heights weren't checked, and we found no measured spectrum of a film like these or of a defect."], "members": [{"member": "cell 1, site 107, O 128 (Zn4)", "r²SCAN, whole hole": 0.02, "r²SCAN, half a hole": -0.15, "LAK, whole hole": -0.01}, {"member": "cell 1, site 130, O 87 (GaZn2)", "note": "Its form leaves a lasting rearrangement of the film.", "r²SCAN, whole hole": 0.02, "r²SCAN, half a hole": 0.04, "LAK, whole hole": -0.01}, {"member": "cell 1, site 76, O 87 (GaZn3)", "note": "Its form leaves a lasting rearrangement of the film.", "r²SCAN, whole hole": 0.29}, {"member": "cell 1, site 86, O 102 (Zn4)", "note": "Its form lies over another that a wider search found at its site.", "r²SCAN, whole hole": -0.19, "r²SCAN, half a hole": -0.23, "LAK, whole hole": -0.23}, {"member": "cell 1, site 86, from a later search, O 83 (Zn4)", "note": "Its form leaves a lasting rearrangement of the film.", "r²SCAN, whole hole": -0.15, "r²SCAN, half a hole": -0.14, "LAK, whole hole": -0.13}, {"member": "cell 2, site 108, O 117 (Zn3)", "r²SCAN, whole hole": -0.18, "LAK, whole hole": -0.23}, {"member": "cell 2, site 142, O 143 (GaZn3)", "note": "Its form lies over another that a wider search found at its site.", "r²SCAN, whole hole": 0.04, "r²SCAN, half a hole": -0.05, "LAK, whole hole": 0.01}, {"member": "cell 2, site 72, O 100 (GaZn2)", "r²SCAN, half a hole": 0.08, "LAK, whole hole": 0.22}, {"member": "cell 2, site 83, O 73 (GaZn3)", "note": "Its form leaves a lasting rearrangement of the film.", "r²SCAN, half a hole": 0.14}, {"member": "cell 3, site 119, O 94 (Zn3)", "r²SCAN, whole hole": 0.14, "r²SCAN, half a hole": 0.11, "LAK, whole hole": 0.09}, {"note": "Its form lies over another that a wider search found at its site.", "r²SCAN, whole hole": 0.02, "r²SCAN, half a hole": -0.02, "LAK, whole hole": -0.02}, {"member": "cell 3, site 84, O 91 (GaZn3)", "note": "Its form leaves a lasting rearrangement of the film.", "r²SCAN, half a hole": 0.32, "LAK, whole hole": 0.32}, {"note": "Its form lies over another that a wider search found at its site."}, {"member": "cell 4, site 130, O 131 (GaZn2)", "r²SCAN, whole hole": 0.19, "r²SCAN, half a hole": 0.06, "LAK, whole hole": 0.2}, {"r²SCAN, half a hole": -0.14, "LAK, whole hole": -0.15}, {"member": "cell 4, site 143, O 99 (Zn4)", "r²SCAN, whole hole": -0.12, "LAK, whole hole": -0.13}, {"member": "cell 4, site 96, O 78 (Ga2Zn)", "r²SCAN, whole hole": -0.06, "r²SCAN, half a hole": -0.14, "LAK, whole hole": -0.07}, {"note": "Its form leaves a lasting rearrangement of the film.", "r²SCAN, whole hole": 0.02, "r²SCAN, half a hole": -0.02, "LAK, whole hole": 0.0}, {"member": "cell 5, site 117, O 109 (GaZn3)", "note": "Its form leaves a lasting rearrangement of the film.", "r²SCAN, whole hole": -0.1, "r²SCAN, half a hole": -0.08, "LAK, whole hole": -0.12}, {"member": "cell 5, site 128, O 97 (GaZn3)", "note": "Its form leaves a lasting rearrangement of the film.", "r²SCAN, whole hole": -0.26, "r²SCAN, half a hole": -0.36, "LAK, whole hole": -0.29}, {"member": "cell 5, site 81, O 100 (GaZn3)", "note": "Its form leaves a lasting rearrangement of the film.", "r²SCAN, whole hole": 0.01, "r²SCAN, half a hole": -0.02, "LAK, whole hole": 0.0}, {"member": "cell 6, site 100, O 99 (GaZn2)", "note": "Its form leaves a lasting rearrangement of the film.", "r²SCAN, whole hole": 0.18, "r²SCAN, half a hole": 0.08, "LAK, whole hole": 0.14}, {"r²SCAN, whole hole": -0.26, "r²SCAN, half a hole": -0.28, "LAK, whole hole": -0.3}, {"member": "cell 6, site 72, O 148 (GaZn3)", "LAK, whole hole": -0.17}, {"member": "cell 6, site 91, O 89 (Zn3)", "r²SCAN, whole hole": 0.17, "r²SCAN, half a hole": 0.13, "LAK, whole hole": 0.14}, {"note": "Its form leaves a lasting rearrangement of the film.", "r²SCAN, half a hole": 0.29, "LAK, whole hole": 0.28}, {"r²SCAN, whole hole": 0.47, "r²SCAN, half a hole": 0.41, "LAK, whole hole": 0.47}, {"member": "cell 7, site 131, O 82 (GaZn3)", "note": "Its form leaves a lasting rearrangement of the film.", "r²SCAN, whole hole": -0.04, "r²SCAN, half a hole": -0.17, "LAK, whole hole": -0.05}, {"member": "cell 7, site 147, O 147 (GaZn3)", "r²SCAN, whole hole": 0.15, "r²SCAN, half a hole": 0.12, "LAK, whole hole": 0.13}]}, {"quantity": "the edge of the most changed O within 4 Å at charge 0, in eV", "methods_and_checks": ["Plane-wave PAW DFT in VASP 6.6.1, with the potentials In_d, Ga_d_GW, Zn, O and H, at 450 eV, in a periodic amorphous cell of about 72 metal atoms, made self-consistent at the one k-point (¼, ¼, ¼). Each run begins with a rough one in PBEsol, which in a charged cell gives a BRMIX warning, as it starts from neutral atoms. Every run is a single point at a structure that r²SCAN relaxed in our DFT code, in a cell that a learned potential had quenched. A defect's structure is a minimum from a search about one site. It needn't be the lowest there, nor its charge the stable one. The cell has one defect for about 100 O, and a uniform background cancels any charge. Its O are matched to the perfect film's by the least movement, which also names any vacant site, and a distance from the defect is from the nearest of that site and its H. The O K edge is the absorption of X-rays by one O's 1s electron, in the dipole approximation, as the mean of three polarisations. The cell is made self-consistent, without spin, with a whole 1s electron or half of one taken from that O and from the cell, in the meta-GGA r²SCAN or LAK. With that density held, the empty levels are found at four special k-points. A line's energy is its level, plus the cost in total energy of the whole hole in the same functional, plus one constant for each method, which puts crystalline ZnO's highest peak at 537.6 eV, the median of seven published spectra, which span 1.1 eV. Lines are Gaussians, 1 eV wide at half height, and there are no vibrations or excitations of a second electron. Everything is for 528 to 548 eV. The edge is where the cross-section first reaches 0.25 Mb, the mean energy is weighted by it, and a peak is a maximum that stands out by 3% of the highest. An initial-state shift is the depth of r²SCAN's 1s level with no hole, less the mean in the perfect cell. For that, the levels of the half of the atoms that lie furthest from the defect are aligned with the perfect cell's. The O is the hydroxyl's, or at a vacancy the one within 4 Å whose level the vacancy changes most, up or down. It's compared with the O at the same site of the perfect film. A film's spectrum would be the mean over all its O. In, Ga and Zn count as bonded to O within 2.65, 2.35 and 2.5 Å, and to H within 2.45, 2.2 and 2.25, and H to O within 1.3. At three sites in r²SCAN with a whole hole, a 3×3×3 mesh in place of the four k-points changed the cross-section by 1% on average, and moved the edge and peaks by at most 0.1 eV, though a faint peak can come or go. No larger cell was tried, and no second code has repeated a spectrum. Six measured peaks of crystalline β-Ga₂O₃, In₂O₃ and Mg(OH)₂ were compared with our nearest ones. On the scale that we had fixed beforehand, from the highest peaks of ZnO and MgO, r²SCAN's with a whole hole were 1.0 eV off on average, or 30% of the peaks' spacing, which misses our bar of 15%. That matched different peaks of MgO, so after seeing the spectra we set the scale here on ZnO alone. On it the miss is 0.5 eV (15%) with a whole hole in either functional, which is no fresh test. Half a hole does as well on the oxides, but gives no separate first peak in the hydroxide. The heights weren't checked, and we found no measured spectrum of a film like these or of a defect."], "members": [{"member": "cell 1, site 107, O 148 (Zn4)", "r²SCAN, whole hole": 531.62, "r²SCAN, half a hole": 531.27, "LAK, whole hole": 531.55}, {"member": "cell 1, site 130, O 87 (GaZn2)", "r²SCAN, whole hole": 531.88, "r²SCAN, half a hole": 531.65, "LAK, whole hole": 531.85}, {"member": "cell 1, site 76, O 144 (Zn3)", "r²SCAN, whole hole": 531.79, "r²SCAN, half a hole": 531.74, "LAK, whole hole": 531.65}, {"member": "cell 1, site 86, O 118 (GaZn3)", "r²SCAN, whole hole": 531.97, "r²SCAN, half a hole": 531.84, "LAK, whole hole": 531.86}, {"r²SCAN, whole hole": 531.92, "r²SCAN, half a hole": 531.64, "LAK, whole hole": 531.87}, {"member": "cell 2, site 142, O 143 (GaZn3)", "r²SCAN, whole hole": 531.99, "r²SCAN, half a hole": 531.69, "LAK, whole hole": 531.9}, {"member": "cell 2, site 72, O 86 (GaZn2)", "r²SCAN, half a hole": 531.93}, {"member": "cell 2, site 83, O 99 (Zn3)"}, {"member": "cell 3, site 119, O 94 (Zn3)", "r²SCAN, whole hole": 531.38, "r²SCAN, half a hole": 531.29, "LAK, whole hole": 531.25}, {"r²SCAN, whole hole": 531.43, "r²SCAN, half a hole": 531.28, "LAK, whole hole": 531.38}, {"member": "cell 3, site 84, O 90 (Zn4)", "r²SCAN, whole hole": 531.88, "r²SCAN, half a hole": 531.65}, {"member": "cell 4, site 130, O 74 (GaZn2)", "r²SCAN, whole hole": 531.75, "r²SCAN, half a hole": 531.56, "LAK, whole hole": 531.63}, {"r²SCAN, whole hole": 531.16, "r²SCAN, half a hole": 530.86, "LAK, whole hole": 530.94}, {"r²SCAN, whole hole": 531.44, "r²SCAN, half a hole": 531.09, "LAK, whole hole": 531.33}, {"member": "cell 4, site 96, O 96 (Zn4)", "r²SCAN, whole hole": 531.66, "r²SCAN, half a hole": 531.41, "LAK, whole hole": 531.53}, {"note": "Its form leaves a lasting rearrangement of the film."}, {"member": "cell 5, site 117, O 137 (GaZn2)", "r²SCAN, whole hole": 531.75, "r²SCAN, half a hole": 531.49, "LAK, whole hole": 531.64}, {"member": "cell 5, site 128, O 87 (Zn4)", "r²SCAN, whole hole": 531.77, "r²SCAN, half a hole": 531.5, "LAK, whole hole": 531.61}, {"member": "cell 5, site 81, O 100 (GaZn3)", "r²SCAN, whole hole": 532.32, "r²SCAN, half a hole": 532.22, "LAK, whole hole": 532.22}, {"member": "cell 6, site 100, O 139 (GaZn3)", "r²SCAN, whole hole": 532.21, "r²SCAN, half a hole": 532.07}, {"r²SCAN, whole hole": 532.33, "r²SCAN, half a hole": 532.27, "LAK, whole hole": 532.21}, {"member": "cell 6, site 91, O 91 (GaZn3)", "r²SCAN, whole hole": 532.36, "r²SCAN, half a hole": 532.36, "LAK, whole hole": 532.28}, {"note": "Its form leaves a lasting rearrangement of the film."}, {"member": "cell 7, site 131, O 132 (Ga3)", "r²SCAN, whole hole": 532.58, "r²SCAN, half a hole": 532.6, "LAK, whole hole": 532.51}, {"member": "cell 7, site 147, O 142 (Zn4)", "r²SCAN, whole hole": 532.07, "r²SCAN, half a hole": 531.84}]}, {"quantity": "the mean energy of the most changed O within 4 Å at charge 0, in eV", "methods_and_checks": ["Plane-wave PAW DFT in VASP 6.6.1, with the potentials In_d, Ga_d_GW, Zn, O and H, at 450 eV, in a periodic amorphous cell of about 72 metal atoms, made self-consistent at the one k-point (¼, ¼, ¼). Each run begins with a rough one in PBEsol, which in a charged cell gives a BRMIX warning, as it starts from neutral atoms. Every run is a single point at a structure that r²SCAN relaxed in our DFT code, in a cell that a learned potential had quenched. A defect's structure is a minimum from a search about one site. It needn't be the lowest there, nor its charge the stable one. The cell has one defect for about 100 O, and a uniform background cancels any charge. Its O are matched to the perfect film's by the least movement, which also names any vacant site, and a distance from the defect is from the nearest of that site and its H. The O K edge is the absorption of X-rays by one O's 1s electron, in the dipole approximation, as the mean of three polarisations. The cell is made self-consistent, without spin, with a whole 1s electron or half of one taken from that O and from the cell, in the meta-GGA r²SCAN or LAK. With that density held, the empty levels are found at four special k-points. A line's energy is its level, plus the cost in total energy of the whole hole in the same functional, plus one constant for each method, which puts crystalline ZnO's highest peak at 537.6 eV, the median of seven published spectra, which span 1.1 eV. Lines are Gaussians, 1 eV wide at half height, and there are no vibrations or excitations of a second electron. Everything is for 528 to 548 eV. The edge is where the cross-section first reaches 0.25 Mb, the mean energy is weighted by it, and a peak is a maximum that stands out by 3% of the highest. An initial-state shift is the depth of r²SCAN's 1s level with no hole, less the mean in the perfect cell. For that, the levels of the half of the atoms that lie furthest from the defect are aligned with the perfect cell's. The O is the hydroxyl's, or at a vacancy the one within 4 Å whose level the vacancy changes most, up or down. It's compared with the O at the same site of the perfect film. A film's spectrum would be the mean over all its O. In, Ga and Zn count as bonded to O within 2.65, 2.35 and 2.5 Å, and to H within 2.45, 2.2 and 2.25, and H to O within 1.3. At three sites in r²SCAN with a whole hole, a 3×3×3 mesh in place of the four k-points changed the cross-section by 1% on average, and moved the edge and peaks by at most 0.1 eV, though a faint peak can come or go. No larger cell was tried, and no second code has repeated a spectrum. Six measured peaks of crystalline β-Ga₂O₃, In₂O₃ and Mg(OH)₂ were compared with our nearest ones. On the scale that we had fixed beforehand, from the highest peaks of ZnO and MgO, r²SCAN's with a whole hole were 1.0 eV off on average, or 30% of the peaks' spacing, which misses our bar of 15%. That matched different peaks of MgO, so after seeing the spectra we set the scale here on ZnO alone. On it the miss is 0.5 eV (15%) with a whole hole in either functional, which is no fresh test. Half a hole does as well on the oxides, but gives no separate first peak in the hydroxide. The heights weren't checked, and we found no measured spectrum of a film like these or of a defect."], "members": [{"member": "cell 1, site 107, O 148 (Zn4)", "r²SCAN, half a hole": 538.82, "LAK, whole hole": 538.56}, {"member": "cell 1, site 130, O 87 (GaZn2)", "r²SCAN, whole hole": 538.66, "r²SCAN, half a hole": 538.87}, {"member": "cell 1, site 76, O 144 (Zn3)", "r²SCAN, whole hole": 538.66, "r²SCAN, half a hole": 538.91, "LAK, whole hole": 538.56}, {"member": "cell 1, site 86, O 118 (GaZn3)"}, {"r²SCAN, whole hole": 538.79, "LAK, whole hole": 538.75}, {"member": "cell 2, site 142, O 143 (GaZn3)", "r²SCAN, whole hole": 538.99, "r²SCAN, half a hole": 539.25, "LAK, whole hole": 538.96}, {"member": "cell 2, site 72, O 86 (GaZn2)", "r²SCAN, half a hole": 538.9, "LAK, whole hole": 538.56}, {"member": "cell 2, site 83, O 99 (Zn3)"}, {"member": "cell 3, site 119, O 94 (Zn3)", "r²SCAN, whole hole": 538.92, "r²SCAN, half a hole": 539.02, "LAK, whole hole": 538.8}, {"r²SCAN, whole hole": 538.75, "r²SCAN, half a hole": 538.92}, {"member": "cell 3, site 84, O 90 (Zn4)", "r²SCAN, whole hole": 538.79, "LAK, whole hole": 538.73}, {"member": "cell 4, site 130, O 74 (GaZn2)", "r²SCAN, whole hole": 538.86, "LAK, whole hole": 538.8}, {"r²SCAN, whole hole": 538.66, "r²SCAN, half a hole": 538.78}, {"r²SCAN, whole hole": 538.42, "LAK, whole hole": 538.37}, {"member": "cell 4, site 96, O 96 (Zn4)", "r²SCAN, whole hole": 538.8, "r²SCAN, half a hole": 538.9, "LAK, whole hole": 538.72}, {"note": "Its form leaves a lasting rearrangement of the film."}, {"member": "cell 5, site 117, O 137 (GaZn2)", "r²SCAN, whole hole": 538.73, "r²SCAN, half a hole": 539.01, "LAK, whole hole": 538.68}, {"member": "cell 5, site 128, O 87 (Zn4)", "r²SCAN, whole hole": 538.9, "r²SCAN, half a hole": 539.1, "LAK, whole hole": 538.82}, {"member": "cell 5, site 81, O 100 (GaZn3)", "r²SCAN, half a hole": 538.99, "LAK, whole hole": 538.65}, {"member": "cell 6, site 100, O 139 (GaZn3)", "r²SCAN, whole hole": 538.5, "LAK, whole hole": 538.46}, {"r²SCAN, whole hole": 538.71, "r²SCAN, half a hole": 538.92, "LAK, whole hole": 538.64}, {"member": "cell 6, site 91, O 91 (GaZn3)", "LAK, whole hole": 538.64}, {"note": "Its form leaves a lasting rearrangement of the film."}, {"member": "cell 7, site 131, O 132 (Ga3)", "r²SCAN, whole hole": 538.78, "r²SCAN, half a hole": 539.2, "LAK, whole hole": 538.76}, {"member": "cell 7, site 147, O 142 (Zn4)", "r²SCAN, half a hole": 538.86}]}, {"quantity": "the change from the perfect film in the edge of the most changed O within 4 Å at charge 0, in eV", "methods_and_checks": ["Plane-wave PAW DFT in VASP 6.6.1, with the potentials In_d, Ga_d_GW, Zn, O and H, at 450 eV, in a periodic amorphous cell of about 72 metal atoms, made self-consistent at the one k-point (¼, ¼, ¼). Each run begins with a rough one in PBEsol, which in a charged cell gives a BRMIX warning, as it starts from neutral atoms. Every run is a single point at a structure that r²SCAN relaxed in our DFT code, in a cell that a learned potential had quenched. A defect's structure is a minimum from a search about one site. It needn't be the lowest there, nor its charge the stable one. The cell has one defect for about 100 O, and a uniform background cancels any charge. Its O are matched to the perfect film's by the least movement, which also names any vacant site, and a distance from the defect is from the nearest of that site and its H. The O K edge is the absorption of X-rays by one O's 1s electron, in the dipole approximation, as the mean of three polarisations. The cell is made self-consistent, without spin, with a whole 1s electron or half of one taken from that O and from the cell, in the meta-GGA r²SCAN or LAK. With that density held, the empty levels are found at four special k-points. A line's energy is its level, plus the cost in total energy of the whole hole in the same functional, plus one constant for each method, which puts crystalline ZnO's highest peak at 537.6 eV, the median of seven published spectra, which span 1.1 eV. Lines are Gaussians, 1 eV wide at half height, and there are no vibrations or excitations of a second electron. Everything is for 528 to 548 eV. The edge is where the cross-section first reaches 0.25 Mb, the mean energy is weighted by it, and a peak is a maximum that stands out by 3% of the highest. An initial-state shift is the depth of r²SCAN's 1s level with no hole, less the mean in the perfect cell. For that, the levels of the half of the atoms that lie furthest from the defect are aligned with the perfect cell's. The O is the hydroxyl's, or at a vacancy the one within 4 Å whose level the vacancy changes most, up or down. It's compared with the O at the same site of the perfect film. A film's spectrum would be the mean over all its O. In, Ga and Zn count as bonded to O within 2.65, 2.35 and 2.5 Å, and to H within 2.45, 2.2 and 2.25, and H to O within 1.3. At three sites in r²SCAN with a whole hole, a 3×3×3 mesh in place of the four k-points changed the cross-section by 1% on average, and moved the edge and peaks by at most 0.1 eV, though a faint peak can come or go. No larger cell was tried, and no second code has repeated a spectrum. Six measured peaks of crystalline β-Ga₂O₃, In₂O₃ and Mg(OH)₂ were compared with our nearest ones. On the scale that we had fixed beforehand, from the highest peaks of ZnO and MgO, r²SCAN's with a whole hole were 1.0 eV off on average, or 30% of the peaks' spacing, which misses our bar of 15%. That matched different peaks of MgO, so after seeing the spectra we set the scale here on ZnO alone. On it the miss is 0.5 eV (15%) with a whole hole in either functional, which is no fresh test. Half a hole does as well on the oxides, but gives no separate first peak in the hydroxide. The heights weren't checked, and we found no measured spectrum of a film like these or of a defect."], "members": [{"member": "cell 1, site 107, O 148 (Zn4)", "r²SCAN, whole hole": -0.26, "r²SCAN, half a hole": -0.38, "LAK, whole hole": -0.18}, {"member": "cell 1, site 130, O 87 (GaZn2)", "r²SCAN, half a hole": -0.51, "LAK, whole hole": -0.32}, {"member": "cell 1, site 76, O 144 (Zn3)", "r²SCAN, half a hole": -0.15, "LAK, whole hole": -0.28}, {"member": "cell 1, site 86, O 118 (GaZn3)", "r²SCAN, whole hole": -0.48, "r²SCAN, half a hole": -0.62, "LAK, whole hole": -0.5}, {"r²SCAN, whole hole": -0.11, "r²SCAN, half a hole": -0.22, "LAK, whole hole": -0.06}, {"member": "cell 2, site 142, O 143 (GaZn3)", "r²SCAN, whole hole": -0.61, "r²SCAN, half a hole": -0.92, "LAK, whole hole": -0.68}, {"member": "cell 2, site 72, O 86 (GaZn2)", "r²SCAN, whole hole": -0.08, "LAK, whole hole": -0.07}, {"member": "cell 2, site 83, O 99 (Zn3)", "r²SCAN, whole hole": -0.37, "r²SCAN, half a hole": -0.47, "LAK, whole hole": -0.38}, {"member": "cell 3, site 119, O 94 (Zn3)", "r²SCAN, half a hole": -0.28, "LAK, whole hole": -0.28}, {"r²SCAN, whole hole": -0.59, "r²SCAN, half a hole": -0.71, "LAK, whole hole": -0.6}, {"member": "cell 3, site 84, O 90 (Zn4)", "LAK, whole hole": -0.2}, {"r²SCAN, whole hole": -0.2, "r²SCAN, half a hole": -0.27, "LAK, whole hole": -0.14}, {"member": "cell 4, site 130, O 74 (GaZn2)", "r²SCAN, whole hole": -0.32, "r²SCAN, half a hole": -0.38, "LAK, whole hole": -0.36}, {"r²SCAN, whole hole": -0.36, "r²SCAN, half a hole": -0.52, "LAK, whole hole": -0.3}, {"r²SCAN, whole hole": -0.59, "r²SCAN, half a hole": -0.78, "LAK, whole hole": -0.64}, {"member": "cell 4, site 96, O 96 (Zn4)", "r²SCAN, whole hole": -0.13, "r²SCAN, half a hole": -0.27, "LAK, whole hole": -0.08}, {"note": "Its form leaves a lasting rearrangement of the film.", "r²SCAN, whole hole": -0.48, "r²SCAN, half a hole": -0.52, "LAK, whole hole": -0.42}, {"member": "cell 5, site 117, O 137 (GaZn2)", "r²SCAN, half a hole": -0.26, "LAK, whole hole": -0.2}, {"member": "cell 5, site 128, O 87 (Zn4)", "r²SCAN, whole hole": -0.1, "r²SCAN, half a hole": -0.3, "LAK, whole hole": -0.05}, {"member": "cell 5, site 81, O 100 (GaZn3)", "r²SCAN, whole hole": -0.09, "r²SCAN, half a hole": -0.2, "LAK, whole hole": -0.07}, {"member": "cell 6, site 100, O 139 (GaZn3)", "r²SCAN, whole hole": -0.29, "r²SCAN, half a hole": -0.41, "LAK, whole hole": -0.32}, {"r²SCAN, whole hole": -0.51, "r²SCAN, half a hole": -0.57, "LAK, whole hole": -0.53}, {"r²SCAN, whole hole": -0.08, "r²SCAN, half a hole": -0.13, "LAK, whole hole": -0.12}, {"member": "cell 6, site 91, O 91 (GaZn3)", "r²SCAN, half a hole": -0.34, "LAK, whole hole": -0.3}, {"LAK, whole hole": -0.17}, {"note": "Its form leaves a lasting rearrangement of the film.", "r²SCAN, half a hole": -0.18, "LAK, whole hole": -0.2}, {"member": "cell 7, site 131, O 132 (Ga3)", "r²SCAN, whole hole": -0.05, "LAK, whole hole": -0.06}, {"member": "cell 7, site 147, O 142 (Zn4)", "r²SCAN, whole hole": -0.36, "r²SCAN, half a hole": -0.49, "LAK, whole hole": -0.38}]}, {"quantity": "the change from the perfect film in the mean energy of the most changed O within 4 Å at charge 0, in eV", "methods_and_checks": ["Plane-wave PAW DFT in VASP 6.6.1, with the potentials In_d, Ga_d_GW, Zn, O and H, at 450 eV, in a periodic amorphous cell of about 72 metal atoms, made self-consistent at the one k-point (¼, ¼, ¼). Each run begins with a rough one in PBEsol, which in a charged cell gives a BRMIX warning, as it starts from neutral atoms. Every run is a single point at a structure that r²SCAN relaxed in our DFT code, in a cell that a learned potential had quenched. A defect's structure is a minimum from a search about one site. It needn't be the lowest there, nor its charge the stable one. The cell has one defect for about 100 O, and a uniform background cancels any charge. Its O are matched to the perfect film's by the least movement, which also names any vacant site, and a distance from the defect is from the nearest of that site and its H. The O K edge is the absorption of X-rays by one O's 1s electron, in the dipole approximation, as the mean of three polarisations. The cell is made self-consistent, without spin, with a whole 1s electron or half of one taken from that O and from the cell, in the meta-GGA r²SCAN or LAK. With that density held, the empty levels are found at four special k-points. A line's energy is its level, plus the cost in total energy of the whole hole in the same functional, plus one constant for each method, which puts crystalline ZnO's highest peak at 537.6 eV, the median of seven published spectra, which span 1.1 eV. Lines are Gaussians, 1 eV wide at half height, and there are no vibrations or excitations of a second electron. Everything is for 528 to 548 eV. The edge is where the cross-section first reaches 0.25 Mb, the mean energy is weighted by it, and a peak is a maximum that stands out by 3% of the highest. An initial-state shift is the depth of r²SCAN's 1s level with no hole, less the mean in the perfect cell. For that, the levels of the half of the atoms that lie furthest from the defect are aligned with the perfect cell's. The O is the hydroxyl's, or at a vacancy the one within 4 Å whose level the vacancy changes most, up or down. It's compared with the O at the same site of the perfect film. A film's spectrum would be the mean over all its O. In, Ga and Zn count as bonded to O within 2.65, 2.35 and 2.5 Å, and to H within 2.45, 2.2 and 2.25, and H to O within 1.3. At three sites in r²SCAN with a whole hole, a 3×3×3 mesh in place of the four k-points changed the cross-section by 1% on average, and moved the edge and peaks by at most 0.1 eV, though a faint peak can come or go. No larger cell was tried, and no second code has repeated a spectrum. Six measured peaks of crystalline β-Ga₂O₃, In₂O₃ and Mg(OH)₂ were compared with our nearest ones. On the scale that we had fixed beforehand, from the highest peaks of ZnO and MgO, r²SCAN's with a whole hole were 1.0 eV off on average, or 30% of the peaks' spacing, which misses our bar of 15%. That matched different peaks of MgO, so after seeing the spectra we set the scale here on ZnO alone. On it the miss is 0.5 eV (15%) with a whole hole in either functional, which is no fresh test. Half a hole does as well on the oxides, but gives no separate first peak in the hydroxide. The heights weren't checked, and we found no measured spectrum of a film like these or of a defect."], "members": [{"member": "cell 1, site 107, O 148 (Zn4)", "r²SCAN, whole hole": 0.0, "r²SCAN, half a hole": -0.12, "LAK, whole hole": 0.0}, {"member": "cell 1, site 130, O 87 (GaZn2)", "r²SCAN, whole hole": 0.06, "r²SCAN, half a hole": -0.01, "LAK, whole hole": 0.06}, {"member": "cell 1, site 76, O 144 (Zn3)", "r²SCAN, whole hole": 0.03, "r²SCAN, half a hole": 0.03, "LAK, whole hole": 0.0}, {"member": "cell 1, site 86, O 118 (GaZn3)", "r²SCAN, whole hole": -0.03, "r²SCAN, half a hole": -0.14, "LAK, whole hole": -0.03}, {"r²SCAN, whole hole": 0.2}, {"member": "cell 2, site 142, O 143 (GaZn3)", "r²SCAN, whole hole": -0.02, "r²SCAN, half a hole": -0.15, "LAK, whole hole": -0.02}, {"member": "cell 2, site 72, O 86 (GaZn2)", "r²SCAN, whole hole": -0.07, "r²SCAN, half a hole": -0.1, "LAK, whole hole": -0.07}, {"member": "cell 2, site 83, O 99 (Zn3)", "r²SCAN, whole hole": 0.02, "r²SCAN, half a hole": -0.08, "LAK, whole hole": 0.02}, {"member": "cell 3, site 119, O 94 (Zn3)", "r²SCAN, half a hole": 0.13, "LAK, whole hole": 0.18}, {"r²SCAN, whole hole": 0.08, "r²SCAN, half a hole": -0.05, "LAK, whole hole": 0.06}, {"member": "cell 3, site 84, O 90 (Zn4)", "r²SCAN, whole hole": 0.06, "r²SCAN, half a hole": 0.0, "LAK, whole hole": 0.07}, {"r²SCAN, whole hole": 0.23, "LAK, whole hole": 0.23}, {"member": "cell 4, site 130, O 74 (GaZn2)", "r²SCAN, whole hole": 0.29, "r²SCAN, half a hole": 0.23, "LAK, whole hole": 0.29}, {"r²SCAN, half a hole": -0.26, "LAK, whole hole": -0.14}, {"r²SCAN, whole hole": -0.04, "r²SCAN, half a hole": -0.15, "LAK, whole hole": -0.03}, {"member": "cell 4, site 96, O 96 (Zn4)", "r²SCAN, whole hole": -0.01, "r²SCAN, half a hole": -0.1, "LAK, whole hole": -0.01}, {"note": "Its form leaves a lasting rearrangement of the film.", "r²SCAN, whole hole": -0.08, "r²SCAN, half a hole": -0.11, "LAK, whole hole": -0.08}, {"member": "cell 5, site 117, O 137 (GaZn2)", "r²SCAN, whole hole": -0.02, "r²SCAN, half a hole": -0.08, "LAK, whole hole": -0.01}, {"member": "cell 5, site 128, O 87 (Zn4)", "r²SCAN, whole hole": 0.06, "r²SCAN, half a hole": -0.01, "LAK, whole hole": 0.07}, {"member": "cell 5, site 81, O 100 (GaZn3)", "r²SCAN, whole hole": -0.14, "r²SCAN, half a hole": -0.18, "LAK, whole hole": -0.14}, {"member": "cell 6, site 100, O 139 (GaZn3)", "r²SCAN, whole hole": -0.27, "r²SCAN, half a hole": -0.43, "LAK, whole hole": -0.28}, {"r²SCAN, whole hole": 0.34, "r²SCAN, half a hole": 0.2}, {"r²SCAN, half a hole": 0.28, "LAK, whole hole": 0.29}, {"member": "cell 6, site 91, O 91 (GaZn3)", "r²SCAN, half a hole": -0.27, "LAK, whole hole": -0.17}, {"r²SCAN, whole hole": -0.04, "r²SCAN, half a hole": -0.15, "LAK, whole hole": -0.03}, {"note": "Its form leaves a lasting rearrangement of the film.", "r²SCAN, whole hole": -0.03, "r²SCAN, half a hole": -0.1, "LAK, whole hole": -0.02}, {"member": "cell 7, site 131, O 132 (Ga3)", "r²SCAN, whole hole": -0.01, "r²SCAN, half a hole": -0.04, "LAK, whole hole": 0.0}, {"member": "cell 7, site 147, O 142 (Zn4)", "r²SCAN, whole hole": 0.06, "r²SCAN, half a hole": -0.04, "LAK, whole hole": 0.07}]}]}